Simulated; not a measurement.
{"formula": "LiAsF6", "space_group": "R-3", "property": "point defect", "of": {"defect": "Cr on Li's site"}, "method": {"name": "r²SCAN supercell at one k-point, searched from several starting structures in PBEsol, corrected for its size, and set against HSE06's band edges", "program": "VASP 6.6.1, with our DFT code for the band edges and the permittivity, and pydefect 0.10.1 for the correction", "known_error": "Twenty-nine levels of Ti to Cu, nearly all in tetrahedral semiconductors, were 0.2 eV from measured ones on average, but both in gaps of over 3.5 eV were 0.8 too high; formation energies were 0.5 eV off for Schottky and Frenkel pairs, nearly all in halides, and a like calculation of neutral oxygen vacancies was 0.8 eV off."}, "notes": ["Charges from +5 to −3 were calculated, in a supercell of 64 atoms whose images lie 9.9 Å apart. There, at one mean-value k-point, away from Γ, VASP relaxed 51 defect structures with PBEsol, and then, with r²SCAN, the best at each charge that the defect held. A relaxation stops, often at its first step in the second functional, once it is predicted to gain under 4 meV more in the first or 8 meV in the second, and that gain is counted. One that runs out of steps may have up to 50 meV left. The size correction (after Kumagai and Oba) uses a static permittivity of 4.9 to 5.4 by axis.", "Only the nearest neighbours are listed, so longer bonds may be left out.", "The remaining notes are on the crystal's structure and ground state.", "The gap of a halide in r²SCAN is typically 25 to 35% too narrow, by our tests."], "caution": "Some of these results are doubtful; see the notes after them.", "values": {"stable_charges": null, "transition_levels": null, "formation_energy_with_fermi_level_at_valence_band_top_eV": null, "formation_energy_with_fermi_level_in_mid_gap_eV": null}, "structure": {"cell": {"a": 4.943, "c": 13.069}, "sites": [["Li", "3a", 0, 0, 0], ["As", "3b", 0, 0, 0.5], ["F", "18f", 0.0289, 0.4009, 0.2435]], "relaxed_in": "r²SCAN", "starting_structure": "a calculated one from the Materials Project"}, "ground_state": {"method": "r²SCAN", "program": "our DFT code", "energy_above_hull_meV_per_atom": 0, "magnetic_order": "none"}, "notes_on_the_results": {"notes": ["The band edges are HSE06's, by our DFT code, 8.4 eV apart. Aligned by the mean electrostatic potential, HSE06's valence-band top lies 1.18 eV below r²SCAN's, and its conduction-band bottom 0.56 eV above r²SCAN's, whose gap is 6.64 eV with the supercell's settings. Unless it is said below, a deep level stays put while those edges move, so its depth changes by that edge's shift.", "The defect's levels aren't settled, since at a charge of +5 and +4 a run didn't finish or didn't settle.", "The study goes on without counting those runs of the defect, so none of the numbers below is settled. That leaves no calculated state at a charge of +5 and +4, though one there may be stable. It may lie far lower, so any formation energy below may be far too high, and any charge beyond those that were calculated is a guess. As the Fermi level rises through the gap, the defect's charge goes from +3 to +2, then +1, then 0, then −2, then −3. (+3/+2) lies 0.66 eV above the valence-band top and 7.71 eV below the conduction-band bottom. (+2/+1) lies 4.57 eV above the valence-band top and 3.80 eV below the conduction-band bottom. (+1/0) lies 6.49 eV above the valence-band top and 1.89 eV below the conduction-band bottom. (0/−2) lies 6.95 eV above the valence-band top and 1.42 eV below the conduction-band bottom. It takes more than one electron at once (negative U), and there the charge −1 lies 0.27 eV higher. (−2/−3) lies 7.26 eV above the valence-band top and 1.12 eV below the conduction-band bottom.", "At a charge of +3, with two unpaired electrons and 98% of the atoms' spin on one Cr, it has 6 F at 1.84 Å, where Li had 6 F at 2.02 Å. At a charge of +2, with three unpaired electrons and 96% of the atoms' spin on one Cr, it has 6 F at 1.92 Å, where Li had 6 F at 2.02 Å. At a charge of +1, with four unpaired electrons and 96% of the atoms' spin on one Cr, it has 6 F at 1.99 to 2.14 Å, where Li had 6 F at 2.02 Å. At a charge of 0, with five unpaired electrons and 77% of the atoms' spin on one Cr, it has 6 F at 1.87 to 2.15 Å, where Li had 6 F at 2.02 Å. At a charge of −2, with one unpaired electron and 59% of the atoms' spin on one Cr, it has 6 F at 1.77 to 2.07 Å, where Li had 6 F at 2.02 Å, and lies 0.4 Å off the site, and 3 F atoms have moved 0.7 to 0.8 Å off their sites.", "Formation energy, not settled: 1.61 eV with the Fermi level in mid-gap (−7.43 eV at the valence-band top and 0.32 eV at the conduction-band bottom), under the conditions of growth that favour the defect most, with chemical potentials, counted from the elements at 0 K, of −6.10 eV for Cr and −5.30 eV for Li, in equilibrium with solid AsF₃ from the Materials Project and solid CrF₃ from the Materials Project. Where the energy is below zero, the defect would form until it had moved the Fermi level.", "At a charge of +1 the defect can capture a hole from the valence-band top, which frees 4.57 eV. Its luminescence isn't settled, since its levels aren't, so these numbers are only for information. The atoms then move, by 2.9 amu^½ Å in mass-weighted distance, and give 1.77 eV to phonons, so the emission peaks at 2.80 eV. Of that relaxation, 0.68 eV is the correction for the cell's size, mostly for the ions' polarisation beyond it. The motion and its forces are only those within the cell. By the forces that set off that motion, the phonons' mean energy is 64 meV, and so the Huang–Rhys factor is 28. That makes the band 0.79 eV wide at half its height in the cold, and 0.86 eV at 300 K. The two states' parabolas cross 1.1 eV up, which is the classical barrier to capture without light. Any error in HSE06's gap passes into these energies.", "At a charge of +5, +4, +3 and +1 at least one starting structure didn't settle, or rearranged the whole cell, and is left out. Where Cr has a partly filled d or f shell, its levels are less sure, since r²SCAN misplaces such a shell. The spin isn't settled, since with five unpaired electrons the charge of −2 lies only about 0.12 eV higher than with one; and with four unpaired electrons the charge of −3 lies only about 0.06 eV higher than with two."]}, "run_times": {"this_property": ["Our DFT code, r²SCAN single point (8 atoms, 100 k-points): 5 s on 4 vCPUs (Intel Xeon).", "Our DFT code, HSE06 single point with band energies (8 atoms, 4×4×4 k-mesh, bands at 2 k-points): 12 s on 16 vCPUs (Intel Xeon).", "Our DFT code, r²SCAN single point with band energies (8 atoms, 6×6×6 k-mesh, bands at 4 k-points): 7 s on 4 vCPUs (Intel Xeon).", "Our DFT code, r²SCAN DFPT Γ-point phonons, permittivity and Born charges with their ground state (8 atoms, 100 k-points, further k-points of its own for the field's response): 9 s on 16 vCPUs (AMD EPYC).", "pydefect, finite-size charge corrections, 44 runs: 2 to 5 s each on 4 vCPUs, summing to 1.8 min.", "Its runs, timed or not, include those on the perfect crystal, and any on an element, but not those behind its hull of competing phases."]}}